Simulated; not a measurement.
{"property": "capture of carriers at a defect's level", "host": "α-quartz SiO₂", "formula": "SiO2", "space_group": "P3_221", "defect": "a vacancy of O next to a vacancy of O", "symbol": "v_O–v_O", "level": "(0/-1)", "method": "Every value is calculated by DFT, and not measured, in our plane-wave PAW DFT code. Each is under its method's name: the screened hybrid HSE06; DD-r²SCAN, which is r²SCAN with a share of 1/ε∞ = 0.417 of unscreened exact exchange; the middle-range hybrid HISS; or plain r²SCAN, whose gap is too narrow. The cell has 144 sites, on r²SCAN's lattice, with one mean-value k-point and smooth cutoffs centred on 510 eV (HSE06 and HISS) and 540 eV (DD-r²SCAN and r²SCAN). Each charge's start came from a search of many sites, shapes and spins in r²SCAN and HSE06, on an earlier build. HSE06 relaxed those starts. To find two states that a downhill path joins, one charge's structure is then given the other charge and relaxed. Each method relaxed both states at those spins, and followed each along the line through the minima, with closed shells kept unpolarised. Lower electronic states were searched for at both minima's structures, and not at the other points. The points take a looser SCF tolerance than the default, which moved a test's energy by under 0.2 meV. Where the carrier leaves its orbital on the defect, the difference of the two curves is extended as a straight line. Levels have Kumagai and Oba's correction (Phys. Rev. B 89, 195205), and count from that method's own band edges. The ions beyond the cell are added, as a second vibration that a point charge displaces, to the relaxation energies, Huang–Rhys factors, light, barriers and cross-sections. Cross-sections follow Alkauskas, Yan and Van de Walle (Phys. Rev. B 90, 075202), on each method's anharmonic curves. All take HSE06's electron–phonon coupling with the bands within 26 meV of the edge, uncorrected for the cell's charge, and a point charge's Sommerfeld factor at HSE06's harmonic mean mass. That analysis is by our own code. There is no spin–orbit coupling, dispersion term, vibrational entropy or narrowing of the gap by vibrations.", "lab_check": {"result": "This kind missed most of the marks that were set before it was compared with measurements. Only its levels passed. The figures are HSE06's, mostly for Si, Ge and GaN, and no gate oxide or silicon nitride was checked.", "levels": "Passed in HSE06 and DD-r²SCAN, and missed in the other two. 55 of 57 were found, and missed by 0.13 eV on average (10% of the gap), and by up to 0.67. DD-r²SCAN's missed by 0.13, HISS's by 0.18 and r²SCAN's by 0.28. Differences within a host missed by 0.14 eV, which is 90% of their mean size, though those over 0.2 eV had the right sign in 93% of pairs. The only three in oxides (Ga₂O₃ and ZnO) were all about 0.4 eV too shallow (34 to 71% of their depth). HSE06's gaps of GaN and AlN are 8% too narrow, and the other hybrids' 5 to 16% too wide. Oxides' gaps may be further off.", "relaxation_energies": "Missed. 20 were too large by 0.17 eV on average (53% of the measured mean), as an offset and not a factor, and the other hybrids' were larger still. In GaN about 0.07 eV of that comes from how the measured ones are defined. Changes within a host were good to 28%, and those over 0.1 eV had the right sign in 96% of pairs. Ten phonon energies were 37% too low, largely as they leave out the ions beyond the cell.", "light": "Missed. All 16 energies were too low, by 0.45 eV on average (17%; DD-r²SCAN's missed by 12% and HISS's by 11%) and by up to 1.3 in ZnO, though changes over 0.2 eV within a host all had the right sign. Ten widths in GaN were within 11% on average, but their order was unreliable.", "cross_sections": "Missed badly. 30 of 44 got a value. The 16 that release under three times their relaxation energy were off by a median factor of 10, and by up to 10⁵. The other 14 were off by a median factor of about 6,000, and by up to 10¹⁰ or more, nearly all too low, as were all 7 at attractive centres.", "barriers": "Missed. The cross-sections' own had a value for only 11, which missed by 0.02 eV on average, or as much as their size. Of the 16 classical barriers on the curves, 8 were under 0.1 eV, and the rest were 0.12 to 2.3 eV. So a high barrier or a small cross-section here doesn't show that the real capture is slow."}, "known_error": "A random sample, of 69 levels of 25 defects, was repeated in HSE06 in a cell about twice as large, at one k-point. In gaps over 2 eV the levels moved by 0.3% of the gap on average, the relaxation energies by 1.5% of their mean and the barriers by 5% of theirs. In narrower gaps those were 1.3%, 7% and 27%, the last mostly in a few cases. Cross-sections typically moved under twofold, but at worst by over 10⁵ (in Ge). By the later, fuller set of those repeats, about one in nine distances between the minima, and one in seven Huang–Rhys factors, moved by 10% or more. Searching 26 crossings in all coordinates changed their barriers by about 20% of their mean, and lowered 5 by over 0.1 eV. In a small cell, VASP's HSE06 repeated 172 sums of the two relaxation energies to 0.3% of their mean in the wider gaps, and to 0.5% in the narrower. In one more it ended in another electronic state, and was 55% higher. A barrier that rests on an extended curve is rough. Searching 61 defects again, with three times the random moves, found a lower state at 7 of their 183 stable charges (4%).", "definitions": "Q is the mass-weighted distance along the straight line from the higher charge's minimum (x = 0) to the lower's (x = 1). A charge's relaxation energy is its energy at the other's structure above its own minimum. Its phonon energy is from the cell's curvature along Q about that minimum, and its Huang–Rhys factor counts the phonons in its relaxation. A barrier on the curves is the least classical energy at which the two states meet, with the carrier at its band's edge. Tunnelling or a crossing off the line can make a real activation energy far lower, and a repulsive centre's field adds to it. Marcus's is (released − λ)²/4λ, for the mean relaxation energy λ, where the two are within twofold. A capture is inverted if it releases more than the final charge's relaxation energy. Light's energies are vertical ones, between the level and that band's edge. They're given where they lie in the gap and both charges keep the carrier on the defect, and don't show that it glows. A width is at half height, for a Gaussian. It takes one vibration along the line for all those in the cell, and so is narrower than they would give wherever soft and stiff ones both take part. A cross-section is for direct capture by many phonons alone, into one final structure, and is the coefficient over √(3kT/m), with the density-of-states mass. It leaves out capture through excited or hydrogen-like states, other vibrations, Auger capture and light, so a real one can be far larger. The carrier is taken to be in its band, though many oxides trap holes by themselves. A host's atom between the sites, with an empty site beside it, has sometimes just swung aside by about 1 Å, with its bonds whole. A small v is a vacancy.", "notes_with_values_in_HSE06_unless_they_name_another_method": ["Some of these results are doubtful; see the notes after them."], "band_gap_eV": {"HSE06": 7.82, "DD-r²SCAN": 10.58, "HISS": 8.97, "r²SCAN": 6.61}, "level_above_valence_band_eV": {"HSE06": 6.83, "DD-r²SCAN": 8.65, "HISS": 7.69, "r²SCAN": 5.89}, "distance_between_the_minima_u½Å": {"HSE06": 3.76, "DD-r²SCAN": 4.01, "HISS": 3.93, "r²SCAN": 3.71}, "longest_move_of_an_atom_Å": {"HSE06": 0.36, "DD-r²SCAN": 0.38, "HISS": 0.37, "r²SCAN": 0.35}, "part_of_each_relaxation_energy_from_ions_beyond_the_cell_eV": 0.33, "states": [{"charge": 0, "net_spin_μB": 0, "structure_in_HSE06": "A 2-fold site of O is empty. A 2-fold site of O is empty. The two empty sites are 2.64 Å apart. Of the host's other atoms, these have drawn together: Si–Si from 3.06 to 2.53 Å and Si–Si from 3.06 to 2.53 Å.", "relaxation_energy_eV": {"HSE06": 1.31, "DD-r²SCAN": 1.38, "HISS": 1.37, "r²SCAN": 1.28}, "phonon_energy_meV": {"HSE06": 24, "DD-r²SCAN": 23, "HISS": 24, "r²SCAN": 24}, "Huang_Rhys_factor": {"HSE06": 43.0, "DD-r²SCAN": 48.0, "HISS": 47.0, "r²SCAN": 43.0}}, {"charge": -1, "net_spin_μB": 1, "structure_in_HSE06": "A 2-fold site of O is empty. A 2-fold site of O is empty. The two empty sites are 2.64 Å apart. Of the host's other atoms, these have drawn together: Si–Si from 3.06 to 2.54 Å and Si–Si from 3.06 to 2.54 Å.", "relaxation_is_a_rough_one_from_an_extended_curve_in": "r²SCAN", "relaxation_energy_eV": {"HSE06": 1.37, "DD-r²SCAN": 1.47, "HISS": 1.46, "r²SCAN": 1.34}, "phonon_energy_meV": {"HSE06": 26, "DD-r²SCAN": 25, "HISS": 26, "r²SCAN": 26}, "Huang_Rhys_factor": {"HSE06": 43.0, "DD-r²SCAN": 48.0, "HISS": 46.0, "r²SCAN": 41.0}}], "electron_capture": {"reaction": "v_O–v_O(0) + e⁻ → v_O–v_O(-1)", "centre": "neutral", "energy_released_eV": {"HSE06": 0.99, "DD-r²SCAN": 1.93, "HISS": 1.28, "r²SCAN": 0.72}, "barrier_on_the_curves_eV": {"HSE06": 0.03, "DD-r²SCAN": 0.04, "HISS": 0.01, "r²SCAN": 0.07}, "Marcus's_barrier_eV": {"HSE06": 0.02, "DD-r²SCAN": 0.04, "HISS": 0.0, "r²SCAN": 0.07}, "emitted_light_eV": {"DD-r²SCAN": 0.46}, "absorbed_light_that_frees_the_carrier_eV": {"HSE06": 2.3, "DD-r²SCAN": 3.31, "HISS": 2.65, "r²SCAN": 2.0}, "direct_multiphonon_cross_section_at_300_K_cm²": {"HSE06": 9.6e-15, "DD-r²SCAN": 1.2e-14, "HISS": 2.1e-14, "r²SCAN": 1.9e-15}, "its_range_among_the_hybrids_in_decades": 0.3, "in_HSE06": {"coupling_eV_per_u½Å": 0.036, "coupling_taken_at": "v_O–v_O(-1)", "Sommerfeld_factor_at_300_K": 1.0, "coefficient_at_300_K_cm³_per_s": 1.6e-07, "cross_section_cm²": {"150 K": 1.3e-14, "450 K": 7.8e-15}, "its_activation_energy_near_300_K_eV": -0.01}}, "hole_capture": {"reaction": "v_O–v_O(-1) + h⁺ → v_O–v_O(0)", "centre": "attractive", "energy_released_eV": {"HSE06": 6.83, "DD-r²SCAN": 8.65, "HISS": 7.69, "r²SCAN": 5.89}, "barrier_on_the_curves_eV": {"HSE06": "over 2.5", "DD-r²SCAN": "over 2.5", "HISS": "over 2.5", "r²SCAN": "over 2.5"}, "Marcus's_barrier_eV": {"HSE06": "over 2.5", "DD-r²SCAN": "over 2.5", "HISS": "over 2.5", "r²SCAN": "over 2.5"}, "emitted_light_eV": {"HSE06": 5.52, "DD-r²SCAN": 7.27, "HISS": 6.32, "r²SCAN": 4.61}, "its_width_at_0_K_eV": {"HSE06": 0.59, "DD-r²SCAN": 0.6, "HISS": 0.6, "r²SCAN": 0.59}, "absorbed_light_that_frees_the_carrier_eV": {"DD-r²SCAN": 10.12}, "doubts_on_the_cross_section": "In HSE06 the capture releases over three times its relaxation energy, where one vibration gives far too little, and other routes usually take over. An attractive centre often captures much faster through its hydrogen-like states.", "direct_multiphonon_cross_section_at_300_K_cm²": {"HSE06": "under 1e-24", "DD-r²SCAN": "under 1e-24", "HISS": "under 1e-24", "r²SCAN": "under 1e-24"}, "in_HSE06": {"coupling_eV_per_u½Å": 0.0082, "coupling_taken_at": "v_O–v_O(0)", "Sommerfeld_factor_at_300_K": 63.0}}, "agreement_between_methods": {"the_level_lies": {"in the gap's upper half": "HSE06, DD-r²SCAN, HISS and r²SCAN"}, "the_lower_barrier_on_the_curves_is": {"the electron's": "HSE06, DD-r²SCAN, HISS and r²SCAN"}, "the_electron's_capture_is": {"not inverted": "HSE06, HISS and r²SCAN", "inverted": "DD-r²SCAN"}, "the_hole's_capture_is": {"inverted": "HSE06, DD-r²SCAN, HISS and r²SCAN"}, "range_of_λ_among_the_hybrids_as_percent_of_its_mean": 6}, "atoms_in_HSE06": {"orbital_that_takes_the_carrier": "By Löwdin's projections at x = 0.5 and one k-point, which can make like atoms differ, it has 36% on Si3 (mostly p), 22% on Si1 (mostly p) and 22% on Si2 (mostly p), and 1% on the half of the atoms that is furthest from the defect.", "bonds_and_near_distances_that_change_most_Å_from_0_to_-1": ["Si2–O4 1.634 → 1.680", "Si1–O3 1.636 → 1.680", "Si3–O2 1.636 → 1.678", "O1–Si3 1.637 → 1.678", "Si2–O6 1.635 → 1.670", "Si1–O5 1.639 → 1.671"], "shortest_distances_between_a_vacancy's_neighbours_Å": ["Si–Si 2.53 → 2.54 (3.06 in the perfect crystal)", "Si–Si 2.53 → 2.54 (3.06 in the perfect crystal)"], "columns": "atom | place at x = 0, in Å from the defect's middle | move to x = 1, in Å | moments at x = 0 and 1, in μB | Bader charges likewise", "nearest_atoms": ["Si1 | 0.51 1.75 -1.56 | -0.15 0.04 -0.09 | 0.00 0.20 | 2.48 2.17", "Si2 | 0.49 -1.77 1.55 | -0.14 -0.04 0.11 | 0.00 0.20 | 2.48 2.17", "Si3 | -0.44 0.00 0.00 | 0.10 -0.01 0.01 | 0.00 0.34 | 1.81 1.70", "O1 | -1.43 -0.98 -0.85 | 0.02 -0.01 0.03 | 0.00 0.01 | -1.69 -1.69", "O2 | -1.45 0.97 0.84 | 0.02 -0.01 -0.01 | 0.00 0.01 | -1.68 -1.69", "O3 | -0.55 2.21 -2.71 | 0.05 0.27 -0.20 | 0.00 0.05 | -1.67 -1.69", "O4 | -0.60 -2.24 2.68 | 0.08 -0.25 0.25 | 0.00 0.05 | -1.67 -1.69", "O5 | 1.91 1.53 -2.38 | -0.06 0.07 0.01 | 0.00 0.01 | -1.68 -1.68", "O6 | 1.88 -1.62 2.40 | -0.04 0.01 0.00 | 0.00 0.01 | -1.68 -1.68"]}, "curves_in_HSE06": {"columns": "x | Q in u½Å | the cell's energy in eV above its own minimum, of v_O–v_O(0) | of v_O–v_O(-1). Brackets mark a point that the curve leaves out, as one charge's electrons are changing their state there or before it, and a dash one that wasn't obtained.", "points": ["-1.62 | -6.07 | 2.600 | –", "-1.19 | -4.48 | 1.404 | –", "-0.79 | -2.95 | 0.604 | –", "-0.38 | -1.43 | 0.141 | (1.667)", "0.00 | 0.00 | 0.000 | 1.040", "0.25 | 0.94 | 0.060 | 0.605", "0.50 | 1.88 | 0.242 | 0.276", "0.75 | 2.82 | 0.546 | 0.070", "1.00 | 3.76 | 0.975 | 0.000", "1.36 | 5.10 | 1.808 | 0.147", "1.72 | 6.45 | 2.920 | 0.606", "2.08 | 7.82 | 4.331 | 1.404", "2.46 | 9.26 | 6.112 | 2.600"]}, "host_crystal": {"primitive_cell_Å": ["4.9192 0.0000 0.0000", "-2.4596 4.2602 0.0000", "0.0000 0.0000 5.4160"], "supercell_matrix": [[-2, 1, 0], [-2, -3, 0], [2, 1, 2]], "nearest_image_Å": 13, "means_over_directions_in_r²SCAN": {"optical_permittivity": 2.4, "static_permittivity": 4.5, "mean_longitudinal_optical_phonon_meV": 124}, "masses_of_one_band_and_valley_in_HSE06": {"electron": {"density_of_states": 0.49, "harmonic_mean": 0.49}, "hole": {"density_of_states": 4.2, "harmonic_mean": 3.0}}}, "notes_on_the_results": {"notes_with_values_in_HSE06_unless_they_name_another_method": ["This v_O–v_O(0) lies 0.49 eV above the lowest that was found at that charge, and so is metastable. The level between the two charges' lowest states is at 7.32 eV from the valence band's edge.", "A level that involves a strongly relaxed state can depend on the cell. "]}, "run_times": ["HSE06 relaxation and search for lower electronic states in our DFT code, 4 runs (142 atoms): 16 to 20 s each on one H100.", "HSE06 in our DFT code: both charges' relaxations, the points of both curves, and the searches for lower electronic states (142 atoms): 96 s on one H100.", "HSE06 relaxation of the perfect supercell, and band edges in the primitive cell, in our DFT code (144 atoms): 15 s on one H200.", "HSE06 electron–phonon couplings with the band edges in our DFT code (142 atoms): 107 s on one H100.", "DD-r²SCAN in our DFT code: both charges' relaxations, the points of both curves, and the searches for lower electronic states (142 atoms): 301 s on one H100.", "DD-r²SCAN relaxation of the perfect supercell, and band edges in the primitive cell, in our DFT code (144 atoms): 14 s on one H200.", "HISS in our DFT code: both charges' relaxations, the points of both curves, and the searches for lower electronic states (142 atoms): 146 s on one H100.", "HISS relaxation of the perfect supercell, and band edges in the primitive cell, in our DFT code (144 atoms): 24 s on one H200.", "r²SCAN in our DFT code: both charges' relaxations, the points of both curves, and the searches for lower electronic states (142 atoms): 474 s on 32 vCPUs (AMD EPYC 9755).", "r²SCAN relaxation of the perfect supercell, and band edges in the primitive cell, in our DFT code (144 atoms): 10 s on 32 vCPUs (AMD EPYC)."]}